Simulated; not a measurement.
{"formula": "Ca4N2S", "space_group": "Cmcm", "property": "electronic permittivity and Born charges", "method": {"name": "HSE06 perturbation theory, with the ions held, on the structure from r²SCAN", "program": "dft", "known_error": "In our tests of HSE06 on 19 crystals without moments, the electronic permittivity was typically 2% from the measured one, and at worst 35% too low."}, "notes": ["The indices and the reflectance, at normal incidence, hold well below the gap and above the vibrations, and the polarisability is by Clausius and Mossotti's relation. A single permittivity is a mean over directions, and the single index and the reflectance follow from the mean electronic permittivity. The principal indices are listed lowest first, and the birefringence is their spread.", "Tensors have x along a and y in the plane of a and b, and a Born tensor is that of the atom at its site's listed position, with a row for each direction of the field. An element's sites are numbered in the structure's order.", "The structure's stability wasn't tested in HSE06.", "The remaining notes are on the crystal's structure and ground state.", "The gap in r²SCAN is typically 20 to 30% too narrow, by our tests."], "caution": "Some of these results are doubtful; see the notes after them.", "structure": {"cell": {"a": 3.667, "b": 12.106, "c": 11.931}, "sites": [["Ca", "4a", 0, 0, 0], ["Ca", "4c", 0, 0.4439, 0.25], ["Ca", "8f", 0, 0.2642, 0.604], ["N", "8f", 0, 0.3639, 0.069], ["S", "4c", 0, 0.1111, 0.25]], "relaxed_in": "r²SCAN", "starting_structure": "a calculated one from the Alexandria database"}, "values": {"electronic_permittivity": 5.23, "refractive_index": 2.29, "principal_refractive_indices": [2.257, 2.298, 2.306], "birefringence": 0.049, "reflectance_below_the_gap": 0.153, "electronic_polarisability_Å3_per_formula_unit": 18.5, "electronic_permittivity_tensor": [[5.32, 0, 0], [0, 5.1, 0], [0, 0, 5.28]], "born_charges_e": [{"site": "Ca1", "mean": 2.29, "tensor": [[2.36, 0, 0], [0, 2.44, -0.12], [0, -0.18, 2.08]]}, {"site": "Ca2", "mean": 2.15, "tensor": [[2.08, 0, 0], [0, 2.14, 0], [0, 0, 2.23]]}, {"site": "Ca3", "mean": 2.08, "tensor": [[2.27, 0, 0], [0, 1.99, 0.11], [0, 0.02, 1.97]]}, {"site": "N", "mean": -3.15, "tensor": [[-3.34, 0, 0], [0, -3.11, -0.15], [0, -0.22, -3.01]]}, {"site": "S", "mean": -2.29, "tensor": [[-2.3, 0, 0], [0, -2.33, 0], [0, 0, -2.23]]}]}, "ground_state": {"method": "r²SCAN", "program": "dft", "energy_above_hull_meV_per_atom": 17, "magnetic_order": "none"}, "notes_on_the_results": {"notes": ["Those differ slightly, which adds to the error of any difference between the runs, and can by itself fail a check.", "The field's k-mesh was a little too coarse. So HSE06's response is corrected by two thirds of the change that r²SCAN shows from that mesh to a converged one, since HSE06's electronic permittivity changed by about that share in our tests. Uncorrected, the mean electronic permittivity is 5.16.", "Where the gap without exact exchange is narrow or closed, as it is here, HSE06's electronic permittivity can be far off."]}, "run_times": {"this_property": ["HSE06 single point (14 atoms, 24 k-points): 13 s on 16 vCPUs (AMD EPYC).", "HSE06 DFPT permittivity and Born charges with their ground state (14 atoms, 24 k-points): 9.8 min on 16 vCPUs (AMD EPYC).", "r²SCAN DFPT permittivity and Born charges with their ground state (14 atoms, 24 k-points): 49 s on 16 vCPUs (AMD EPYC).", "r²SCAN DFPT permittivity and Born charges with their ground state (14 atoms, 80 k-points, further k-points of its own for the field's response): 35 s on 16 vCPUs (AMD EPYC).", "Together these used 3.1 vCPU-hours."]}}